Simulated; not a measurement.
{"formula": "Sc5NCl8", "space_group": "C2/m", "property": "band gap", "method": {"name": "HSE06, without phonons or spin–orbit coupling", "program": "dft", "known_error": "In our tests HSE06 left no gap in two magnets that are measured to have one of about 1 eV or more."}, "notes": ["The calculation keeps the crystal's symmetry, so it could miss a gap that needs orbitals or charges to order, or atoms to pair.", "The remaining notes are on the crystal's structure and ground state.", "Without a U, r²SCAN can turn an insulating oxide or halide with moments into a metal.", "r²SCAN can give a metal moments that are too large, or that the real one lacks, and can choose the wrong order."], "caution": "Some of these results are doubtful; see the notes after them.", "values": {"band_gap_eV": 0.0, "sizes_of_the_largest_moments_within_atomic_spheres_μB": {"Sc": 0.34}}, "structure": {"cell": {"a": 17.919, "b": 3.509, "c": 12.024, "beta": 130.04}, "sites": [["Sc", "2a", 0, 0, 0], ["Sc", "4i", 0.1572, 0, 0.6682], ["Sc", "4i", 0.4897, 0, 0.6114], ["N", "2c", 0, 0, 0.5], ["Cl", "4i", 0.0258, 0, 0.2354], ["Cl", "4i", 0.303, 0, 0.4394], ["Cl", "4i", 0.3287, 0, 0.1662], ["Cl", "4i", 0.3679, 0, 0.8929]], "relaxed_in": "r²SCAN", "starting_structure": "a calculated one from the Materials Project"}, "ground_state": {"method": "r²SCAN", "program": "dft", "energy_above_hull_meV_per_atom": 1, "band_gap_eV": 0.0, "magnetic_order": "ferromagnetic"}, "notes_on_the_results": {"notes": ["It isn't counted as a half-metal in HSE06: the minority spin has a gap of 0.07 eV, but the Fermi level lies at or beyond its lower edge.", "HSE06's run for the gap ends with other moments than the ground state's: the net moment per formula unit goes from 0.22 to 0.67 μB."]}, "run_times": {"this_property": ["HSE06 single point with band energies (14 atoms, 81 k-points, bands at 11 k-points, spin-polarised): 17 min on 16 vCPUs (AMD EPYC)."]}}